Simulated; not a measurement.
{"formula": "RhZn3", "space_group": "I4/mmm", "property": "relaxed structure and formation energy", "method": {"name": "r²SCAN", "program": "dft", "known_error": "On alloys and other crystals with few anions or none in our tests, it missed measured formation enthalpies by 0.05 eV per atom and volumes by 1.5% on average. Its competing phases and elements may have used one too. Put on one zero, their energies agreed within 0.13 meV per atom in nine of ten, but about one magnetic run in fifty ended in another state."}, "notes": ["A learned potential took the relaxation's first steps, and DFT finished it. No distortion of lower symmetry was looked for, except any that an order of spins or orbitals brings, so the crystal may be unstable against one.", "The hull is built from a list of measured and predicted phases of these elements, in the same method. Most of those were relaxed by a learned potential and then loosely by DFT, which in a few left the potential's cell as it was.", "In our tests the cohesive energies of 22 transition metals missed by 0.4 eV per atom on average, and a compound carries its elements' errors in proportion.", "The states at the Fermi level are averaged over about 0.1 eV.", "A label such as Zn1 counts that element's sites, in the structure's order.", "The formation energy is relative to fcc Rh and hcp Zn.", "The relaxed crystal is itself among the listed phases, one from the Materials Project."], "structure": {"cell": {"a": 3.662, "c": 8.036}, "sites": [["Rh", "2a", 0, 0, 0], ["Zn", "2b", 0, 0, 0.5], ["Zn", "4d", 0, 0.5, 0.25]], "relaxed_in": "r²SCAN", "before_relaxation": {"source": "a calculated one from the Materials Project", "space_group": "I4/mmm", "cell": {"a": 3.667, "c": 8.041}, "sites": [["Rh", "2a", 0, 0, 0], ["Zn", "2b", 0, 0, 0.5], ["Zn", "4d", 0, 0.5, 0.25]]}}, "values": {"formation_energy_eV_per_atom": -0.363, "energy_above_hull_meV_per_atom": 22, "cohesive_energy_eV_per_atom": 2.83, "band_gap_eV": 0.0, "states_at_fermi_level_per_eV_per_atom": 0.31, "unenhanced_sommerfeld_coefficient_mJ_per_K2_per_mol_of_atoms": 0.72, "density_g_per_cm3": 9.22, "volume_Å3_per_atom": 13.47, "magnetic_order": "none", "dimensions_of_bonding": 3, "is_polar": false, "nearest_neighbours_Å": {"Rh–Zn": 2.59, "Zn–Zn": 2.59}, "neighbours": {"Rh": "12 Zn (4 at 2.59 and 8 at 2.72 Å) [cuboctahedron]", "Zn1": "4 Rh at 2.59 Å and 8 Zn at 2.72 Å [cuboctahedron]", "Zn2": "8 Zn (4 at 2.59 and 4 at 2.72 Å) and 4 Rh at 2.72 Å [cuboctahedron]"}, "shortest_distances_of_other_pairs_Å": {"Rh–Rh": 3.66}, "lowest_mixture_of_other_formulas": [{"formula": "Rh2Zn5", "space_group": "Pbam", "share_of_atoms": 0.729, "formation_energy_eV_per_atom": -0.411, "structure_is_by_analogy": true}, {"formula": "Rh2Zn11", "space_group": "I-43m", "share_of_atoms": 0.271, "formation_energy_eV_per_atom": -0.275, "structure_is_from": "the Materials Project"}], "energy_above_that_mixture_meV_per_atom": 11}, "notes_on_the_results": {"notes": ["The crystal lies 22 meV per atom above another structure of this formula, one from Alexandria in space group I4/mmm too but with its atoms arranged differently. That structure has a formation energy of −0.386 eV per atom and 13.4 Å³ per atom, and is listed with 8 atoms in its primitive cell. On its own mesh of k-points, that structure's gap is zero in r²SCAN.", "No lower state came from starting with parallel or opposed spins."]}, "run_times": {"relaxation_and_ground_state": ["r²SCAN single point, 8 runs: from 5 s (4 atoms, 600 k-points, light settings) to 12 s (8 atoms, 300 k-points, spin-polarised, light settings) on 4 vCPUs (AMD EPYC), summing to 61 s.", "r²SCAN relaxation (4 atoms, 800 k-points, 5 steps): 11 s on 4 vCPUs (AMD EPYC).", "r²SCAN relaxation (4 atoms, 3,888 k-points, 5 steps): 10 s on 16 vCPUs (AMD EPYC).", "r²SCAN single point with band energies (4 atoms, 864 k-points, bands at 336 k-points): 9 s on 4 vCPUs (AMD EPYC).", "Together these used 8.1 vCPU-minutes."]}}